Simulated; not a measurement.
{"formula": "Mn3VCl8", "space_group": "R-3m", "property": "altermagnetism and spin splitting", "method": {"name": "r²SCAN+U+rVV10 (U = 1.7 eV on Mn and 1 eV on V)", "program": "dft", "known_error": "Its classing of a given order agreed with a second analysis for all 137 antiferromagnets in our tests, so it is as sure as the calculated order and structure."}, "notes": ["These values belong to the calculated collinear order, which may well not be the real one, and another order would have others.", "The remaining notes are on the crystal's structure and ground state.", "In our tests on five chlorides and bromides, the gap in r²SCAN with a U was up to 1.5 eV too narrow.", "r²SCAN+U+rVV10 can choose the wrong magnetic order, or give one to a crystal that really has none."], "caution": "The crystal's structure or ground state is in some doubt; see the notes after the results.", "values": {"is_altermagnet": false, "largest_spin_moment_within_a_sphere_μB": 4.49}, "structure": {"cell": {"a": 7.32, "c": 17.476}, "sites": [["Mn", "9d", 0.5, 0, 0.5], ["V", "3b", 0, 0, 0.5], ["Cl", "6c", 0, 0, 0.2465], ["Cl", "18h", 0.1642, 0.8358, 0.5796]], "relaxed_in": "r²SCAN+U+rVV10 (U = 1.7 eV on Mn and 1 eV on V)", "starting_structure": "a calculated one from the Alexandria database"}, "ground_state": {"method": "r²SCAN+U+rVV10", "program": "dft", "energy_above_hull_meV_per_atom": 0, "magnetic_order": "antiferromagnetic", "kind_of_order_is_decided_in_this_method": false}, "notes_on_the_results": {"notes": ["In the calculated order, spins are opposed in all of the Mn–V pairs at 3.66 Å. The real crystal's pattern can be another.", "It isn't an altermagnet, since a translation takes one spin's atoms to the other's, which makes the two spins' bands the same at every k-point. None of the orders that were searched is one.", "The remaining notes are on the crystal's structure and ground state.", "The magnetic order is undecided, since the lowest states are too close to rank with confidence.", "The gap depends on the order: in r²SCAN+U+rVV10 and on the same k-points, another state, with a net moment of 12.0 μB per formula unit, has a gap that is 0.10 eV narrower."]}}